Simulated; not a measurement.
{"formula": "Ta3V8Mo", "space_group": "P3m1", "property": "plasma frequency and Fermi velocity", "method": {"name": "r²SCAN", "program": "The DFT code and BoltzTraP2 26.3.1", "known_error": "In our tests on 28 metals, its plasma frequencies missed the measured ones by 13% in the median and were mostly too high, most of all in the magnets Fe and FeSn, at 1.7 and 2.6 times the measured."}, "notes": ["BoltzTraP2 interpolated the bands from 348 irreducible k-points. The sums over the Fermi surface are at 300 K, without spin–orbit coupling. The plasma frequency is Drude's, unscreened. All electrons are taken to have one mean free path λ, which isn't calculated. Correlations that make electrons heavier are left out."], "values": {"plasma_frequency_eV": 2.95, "rms_fermi_velocity_1e5_m_per_s": 3.06, "resistivity_times_mean_free_path_1e-16_ohm_m2": 18.2, "lowest_plasma_frequency_eV": 1.98, "highest_plasma_frequency_eV": 3.33, "resistivity_times_mean_free_path_along_best_axis_1e-16_ohm_m2": 14.3, "resistivity_times_mean_free_path_along_worst_axis_1e-16_ohm_m2": 39.9}, "structure": {"cell": {"a": 5.037, "c": 8.04}, "sites": [["Ta", "1a", 0, 0, 0], ["Ta", "1a", 0, 0, 0.3776], ["Ta", "1b", "1/3", "2/3", 0.5025], ["V", "1c", "2/3", "1/3", 0.4394], ["V", "1c", "2/3", "1/3", 0.9385], ["V", "3d", 0.4973, 0.5027, 0.1867], ["V", "3d", 0.8358, 0.1642, 0.6909], ["Mo", "1b", "1/3", "2/3", 0.8785]], "relaxed_in": "r²SCAN", "starting_structure": "a calculated one from the Alexandria database"}, "ground_state": {"method": "r²SCAN", "program": "dft", "energy_above_hull_meV_per_atom": 15, "magnetic_order": "none"}, "notes_on_the_results": {"notes": ["The plasma frequency is 3.33 eV in the ab plane and 1.98 along c, with a root mean square of 2.95. On their own k-mesh, these sums have 0.52 states per eV and atom at the Fermi level.", "The resistivity times λ is 14.3 × 10⁻¹⁶ Ω m² in the ab plane and 39.9 along c, with a harmonic mean of 18.2."]}, "run_times": {"this_property": ["r²SCAN single point with band energies (12 atoms, 288 k-points, bands at 54 k-points): 29 s on 4 vCPUs (AMD EPYC).", "r²SCAN single point with band energies, 4 runs (12 atoms, 288 k-points): from 12 s (bands at 147 k-points) to 34 s (bands at 320 k-points) on 16 vCPUs (AMD EPYC), summing to 1.9 min.", "BoltzTraP2, band interpolation and Boltzmann transport, 3 runs (12 atoms, 9 bands): from 4 s (54 irreducible k-points) to 6 s (348 irreducible k-points) on 4 vCPUs (AMD EPYC), summing to 14 s.", "Together these used 32 vCPU-minutes."]}}